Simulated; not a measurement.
{"formula": "NdSb", "space_group": "Fm-3m", "property": "optical response and colour of a metal", "method": {"name": "r²SCAN+rVV10", "program": "our DFT code", "known_error": "In our tests on 21 metals, its reflectance near 633 nm missed the measured one by 4 percentage points in the median, but by 19 to 28 in copper, TiN and AuAl₂, and in an earlier test by 38 in VN."}, "notes": ["The spectrum is that of independent particles, without local fields or spin–orbit coupling. The free electrons' damping isn't calculated, but taken as 0.1 eV. The transitions between bands are smeared by 0.1 eV, and their lifetimes, which would smooth peaks and dips, are left out.", "A reflectance is a flat surface's at normal incidence, and the colour is that of its mirror reflection in daylight. They and ε are means over polarisations. The film is free-standing and has that mean ε, and the sunlight is AM1.5G. The sphere is far smaller than the wavelength, and a value for a range is a mean over photon energy.", "The 4f electrons of Nd are held in the core, so every transition from or to them is missing.", "The lowest plasmon is taken as the first energy at which ε₁ rises through zero with an ε₂ under 2, or under 5 if that zero is sharp. The strongest peak of energy loss can lie far higher. Over 8 eV ε₁ often grazes zero, so the plasmon can be many eV wide, and another zero could have counted. Its energy hasn't been tested against measurement.", "The remaining notes are on the crystal's structure and ground state.", "Nd is calculated as trivalent, with its 4f electrons held in the core, so their moment and levels are left out. Its PAW file is pslibrary's, regenerated with an added f projector that was set by agreement with VASP.", "The ground state's values with spin–orbit coupling are our DFT code's without it, plus the changes that VASP finds in r²SCAN, since our DFT code can't add it with our PAW files that hold 4f electrons in the core."], "structure": {"cell": {"a": 6.37}, "sites": [["Nd", "4a", 0, 0, 0], ["Sb", "4b", 0.5, 0.5, 0.5]], "relaxed_in": "r²SCAN+rVV10", "starting_structure": "a measured one from the Crystallography Open Database"}, "values": {"unscreened_plasma_energy_of_free_electrons_eV": 2.28, "lowest_plasmon_eV": 9.72, "interband_onset_eV": null, "reflectance_percent": {"450 nm": 38, "550 nm": 38, "633 nm": 38, "650 nm": 38}, "permittivity_at_633_nm": {"ε1": 7.8, "ε2": 11}, "interband_ε2": {"0.5 eV": 2.7, "0.75 eV": 12, "1 eV": 17, "1.25 eV": 14, "1.5 eV": 12, "2 eV": 11, "3 eV": 11, "5 eV": 9.5}, "colour_CIELAB": {"L*": 68, "a*": 0, "b*": 0, "C*": 1}, "sunlight_absorbed_by_an_opaque_piece_percent": 60, "daylight_through_a_10_nm_film_percent": 37, "absorption_of_a_small_sphere_in_water_um2_per_um3": {"400 to 700 nm": 13, "700 to 1350 nm": 5.9}, "mean_interband_ε2_from_800_to_2500_nm": 12}, "ground_state": {"method": "r²SCAN+rVV10", "program": "our DFT code", "energy_above_hull_meV_per_atom": 0, "magnetic_order_without_4f_moments": "none"}, "notes_on_the_results": {"notes": ["The mean ε₁ first rises through zero at 0.47 eV, but with an ε₂ of 7.2 that is too damped to count as a plasmon. The lowest zero that is sharp, or has little loss, is the plasmon at 9.72 eV.", "Up to 8 eV, the mean ε₂ of the transitions between bands has local peaks of 17 at 1.0 eV and 7.7 at 6.7 eV. It is already over 1 at 0.3 eV, the lowest energy that is looked at, so no onset is given. A clear window, in which it stays under 1 just above the plasmon, is looked for only where the plasmon lies under 5 eV.", "The absorption of a small sphere of it in water has no strong, clear peak between 0.5 and 5 eV, but rises to 54 μm² per μm³ by 5 eV. The sphere's plasmon needs ε₁ near −3.5 and a small ε₂."]}, "run_times": {"this_property": ["Our DFT code, r²SCAN+rVV10 single point with independent-particle optics (2 atoms, 1,024 k-points, 24 empty bands): 28 s on 4 vCPUs (AMD EPYC)."]}}